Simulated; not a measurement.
{"material": "amorphous SiO₂/largely crystalline HfO₂ with an oxide layer of 50% Dy and 50% Sr", "family": "dipole layers between amorphous silica and largely crystalline hafnia", "design": {"dopant": "Dy", "codopant": "Sr", "share": 50}, "added_cations_1e14_per_cm2": {"Dy": 3.63, "Sr": 3.63}, "method": "Learned potentials made this structure. NEP89 quenched the two films, and PET-MAD relaxed them, and then, with every mass set to 25 u, melted the middle of the stack at 5000 K, held it at 3200 K for 4.5 ps, cooled it to 1400 K in 9 ps and then to 100 K, and relaxed it. r²SCAN in our DFT code at 500 eV (PAW, Γ point, dipole correction) then relaxed it for up to 12 steps, towards 0.12 eV/Å. Atoms tagged 0 stayed where the potentials put them, and those tagged 2 moved as one body. The undoped stacks' and crystalline oxides' values were calculated beforehand in our DFT code, with the same PAW files. A threshold shift is the vacuum step of a blank, which is the same stack with a layer of HfO₂, less this stack's. The learned potential is poor for open 4f shells, so it melted Y in place of Dy, and only the DFT relaxation tells the two apart. There Dy is trivalent, with its 4f electrons held in the core, so their levels are left out of the gap.", "check_against_measurements": "This method missed its check: for six elements, differences between mean shifts were 0.32 V off, where 0.25 was allowed and predicting no change gives 0.44. That supports a large change's direction, and not its size. The other quantities are unchecked. Measured with Dy alone, in other stacks: about −0.25 V from a 1 nm cap, of which an unknown share reached the interface (Van Elshocht et al., Journal of Vacuum Science and Technology B 27, 209, 2009). Measured with Sr alone, in other stacks: the most negative of five caps of unknown dose (Kirsch et al., Applied Physics Letters, 2008), whose shifts were 0.25 to 0.6 V in size (Sivasubramani et al., VLSI Symposium 2007).", "limits": "There is no silicon channel, gate metal or fixed charge, and the layer was put at the interface by hand. The potentials have no explicit long-range electrostatics. PET-MAD's energies favour large dipoles more than r²SCAN's do, so it probably exaggerates differences between layers. The slab's free faces can set its gap. The melt's height is fixed by an assumed volume for each oxide, which the added thickness mostly repeats.", "note": "This is one small glass. Its step scatters from glass to glass by 0.6 to 1.2 V, depending on the layer, so only the mean of many is a prediction. A state's shares are as our DFT code divides it among the atoms, and another division would give other shares.", "caution": "Some of these results are doubtful; see the notes after them.", "zero_of_the_shifts": "The blank only adds HfO₂ to HfO₂, which should shift nothing, yet its vacuum step lies 0.26 ± 0.05 V from that of the stack with no layer, for an unknown cause. So the zero of these shifts is unsure by about that much, and those from the blank were mostly more negative than the measured ones.", "threshold_shift_of_all_cells_V": {"mean": -0.905, "standard_error": 0.085, "cells": 127, "mean_from_the_stack_with_no_layer": -0.65}, "r2SCAN": {"vacuum_step_hafnia_less_silica_eV": -0.102, "slab_gap_eV": 3.982, "highest_filled_state_shares": {"O": 0.95, "Si": 0.0, "Hf": 0.03, "Dy": 0.02, "Sr": 0.01}, "lowest_empty_state_shares": {"O": 0.66, "Si": 0.21, "Hf": 0.05, "Dy": 0.04, "Sr": 0.04}, "threshold_shift_V": -1.688, "largest_force_left_eV_per_angstrom": 0.117, "dopants": {"Dy": {"effective_coordination_number": 5.63, "oxygen_bond_angstrom": 2.255, "share_of_its_oxygens_on_Si": 0.3, "share_of_its_oxygens_on_Hf": 0.7}, "Sr": {"effective_coordination_number": 5.25, "oxygen_bond_angstrom": 2.556, "share_of_its_oxygens_on_Si": 0.33, "share_of_its_oxygens_on_Hf": 0.76}}, "Si_O_Si_bridges": 44, "oxygens_on_one_Si": 8, "O_O_bonds": 0}, "structure_from_the_learned_potentials": {"cell_angstrom": [10.5, 10.5, 29.0], "elements": "O O Si O Si O Si O O O O Si O Si O O Si O O O O O O Si O O O O Si O O O Si Si Si O O Si O O Si O Si O O Si Si O O Si O Si Si O Si Si O O O O O O O O O O O Si O O Si Si Hf O O Hf O Hf Hf O O O O O O Hf O Hf O O O O O Hf Hf O Hf Hf O O Hf Hf O O Hf Hf Hf O O Hf O Hf O O O O O O Hf Hf O O O Hf O Hf O O O O O O O O O O O O Hf O O O Hf Hf Dy O Dy Dy O O O O O O Sr Sr Sr O Dy O Sr O", "tags": "111000110001001010101111110011110111101001001100010100001011100110110101222222112212222211212222122111211211212111222212121211211121111121121121111111111111111111", "positions_angstrom": [[8.948, 3.49, 12.765], [3.262, 5.957, 9.567], [9.551, 6.85, 10.112], [10.055, 2.446, 8.896], [4.059, 4.326, 5.946], [10.076, 6.903, 7.737], [4.703, 6.278, 10.313], [0.894, 4.012, 13.624], [9.13, 8.247, 5.859], [6.52, 6.773, 7.7], [8.006, 0.011, 5.791], [4.883, 10.475, 11.337], [5.602, 4.932, 5.88], [1.937, 6.441, 5.638], [0.608, 7.436, 9.724], [5.473, 0.71, 6.528], [0.055, 3.149, 12.568], [7.048, 4.171, 7.932], [2.938, 1.916, 14.909], [9.766, 10.467, 7.644], [8.801, 0.536, 10.13], [6.426, 10.104, 10.922], [3.983, 0.67, 10.188], [3.904, 1.909, 9.155], [5.425, 2.45, 8.993], [9.418, 7.018, 11.775], [3.003, 5.303, 5.1], [2.064, 6.485, 7.263], [7.901, 0.145, 11.401], [0.898, 9.474, 13.13], [1.169, 4.503, 8.703], [7.432, 3.363, 10.536], [3.913, 1.186, 6.372], [8.137, 6.801, 12.91], [6.383, 3.721, 9.328], [4.02, 9.311, 11.99], [0.488, 3.481, 11.056], [9.46, 9.825, 6.154], [5.571, 4.977, 9.892], [7.665, 1.368, 7.985], [1.809, 9.397, 5.895], [8.23, 7.685, 9.538], [6.841, 5.403, 6.877], [6.835, 9.361, 7.904], [7.495, 1.307, 12.45], [10.461, 3.894, 9.584], [6.793, 7.977, 8.759], [0.389, 10.054, 5.37], [3.007, 0.001, 5.662], [6.204, 1.798, 13.303], [3.948, 2.685, 5.653], [2.778, 4.586, 8.842], [1.074, 7.456, 8.098], [0.328, 6.162, 5.333], [9.141, 1.09, 8.66], [9.542, 6.713, 6.211], [3.102, 3.209, 9.692], [3.537, 4.511, 7.426], [6.283, 1.579, 14.849], [4.887, 1.106, 12.582], [9.475, 5.209, 9.8], [3.166, 1.264, 7.818], [1.465, 8.93, 7.458], [0.182, 1.509, 12.843], [5.516, 7.653, 9.795], [2.218, 7.992, 5.133], [9.513, 0.136, 14.714], [7.523, 3.932, 12.076], [8.254, 5.712, 6.097], [8.97, 9.807, 12.267], [6.946, 0.243, 7.034], [10.13, 10.457, 13.215], [9.878, 8.824, 23.463], [2.875, 2.326, 21.894], [8.124, 4.73, 23.89], [8.127, 0.916, 22.375], [9.873, 2.328, 21.891], [4.626, 0.916, 22.378], [2.281, 1.21, 16.611], [8.157, 0.901, 20.068], [2.875, 7.574, 21.878], [1.126, 9.968, 23.895], [8.211, 8.57, 19.471], [8.13, 9.972, 23.896], [9.877, 5.047, 22.075], [6.377, 8.825, 23.467], [6.375, 10.301, 22.086], [1.128, 6.162, 22.358], [7.714, 4.407, 15.951], [9.516, 5.789, 17.75], [4.623, 9.972, 23.9], [1.01, 1.103, 20.179], [9.882, 7.574, 21.875], [2.877, 3.58, 23.476], [6.376, 3.583, 23.471], [8.124, 2.286, 23.847], [2.42, 2.808, 19.834], [9.875, 3.581, 23.473], [9.878, 10.301, 22.079], [0.613, 3.554, 19.434], [2.805, 8.202, 16.089], [6.584, 2.222, 19.756], [4.628, 2.284, 23.851], [1.54, 10.122, 15.634], [4.719, 5.214, 17.999], [1.127, 0.915, 22.373], [8.143, 6.274, 16.465], [3.15, 1.736, 18.368], [1.126, 7.526, 23.834], [9.857, 1.873, 18.898], [1.127, 4.724, 23.891], [9.712, 5.063, 19.567], [9.983, 10.217, 17.935], [3.493, 10.008, 17.113], [6.376, 5.048, 22.07], [8.129, 7.532, 23.829], [6.372, 2.327, 21.891], [2.878, 5.045, 22.077], [2.849, 7.026, 19.656], [8.127, 6.165, 22.356], [5.929, 3.762, 18.703], [4.628, 4.729, 23.892], [8.108, 6.046, 20.303], [2.876, 8.823, 23.466], [8.36, 8.417, 16.492], [4.183, 10.335, 18.923], [1.122, 2.281, 23.848], [4.737, 6.458, 20.146], [5.663, 9.023, 18.96], [8.886, 6.509, 14.338], [6.378, 7.578, 21.877], [2.689, 8.959, 19.494], [6.509, 6.437, 17.8], [3.196, 4.554, 19.174], [8.562, 3.403, 19.525], [4.629, 4.26, 16.317], [4.63, 7.531, 23.829], [3.929, 9.182, 14.701], [6.676, 7.411, 19.68], [2.876, 10.299, 22.082], [0.991, 6.355, 20.162], [5.915, 1.056, 18.174], [4.627, 6.164, 22.356], [10.124, 9.346, 16.166], [6.358, 2.8, 16.635], [6.206, 3.399, 12.926], [4.821, 7.737, 13.335], [2.78, 0.076, 13.644], [0.585, 2.098, 17.156], [4.703, 1.268, 20.357], [0.822, 7.735, 15.986], [4.369, 6.251, 11.871], [3.143, 6.724, 14.645], [7.412, 5.515, 12.198], [3.462, 4.241, 14.196], [0.034, 9.018, 19.967], [9.476, 2.71, 15.463], [8.324, 1.778, 17.428], [7.6, 10.067, 18.06], [6.962, 7.854, 13.125], [0.766, 6.782, 13.632], [3.396, 6.932, 17.66]]}, "structure_after_r2SCAN": {"cell_angstrom": [10.5, 10.5, 29.0], "elements": "O O Si O Si O Si O O O O Si O Si O O Si O O O O O O Si O O O O Si O O O Si Si Si O O Si O O Si O Si O O Si Si O O Si O Si Si O Si Si O O O O O O O O O O O Si O O Si Si Hf O O Hf O Hf Hf O O O O O O Hf O Hf O O O O O Hf Hf O Hf Hf O O Hf Hf O O Hf Hf Hf O O Hf O Hf O O O O O O Hf Hf O O O Hf O Hf O O O O O O O O O O O O Hf O O O Hf Hf Dy O Dy Dy O O O O O O Sr Sr Sr O Dy O Sr O", "tags": "111000110001001010101111110011110111101001001100010100001011100110110101222222112212222211212222122111211211212111222212121211211121111121121121111111111111111111", "positions_angstrom": [[9.075, 3.444, 12.699], [3.259, 5.935, 9.573], [9.577, 6.839, 10.058], [10.055, 2.446, 8.896], [4.059, 4.326, 5.946], [10.076, 6.903, 7.737], [4.704, 6.269, 10.308], [1.037, 3.977, 13.558], [9.13, 8.247, 5.859], [6.52, 6.773, 7.7], [8.006, 0.011, 5.791], [5.011, 10.445, 11.292], [5.602, 4.932, 5.88], [1.937, 6.441, 5.638], [0.638, 7.433, 9.702], [5.473, 0.71, 6.528], [0.186, 3.137, 12.494], [7.048, 4.171, 7.932], [3.201, 1.943, 14.811], [9.766, 10.467, 7.644], [8.873, 0.494, 10.11], [6.551, 10.04, 10.896], [4.095, 0.65, 10.156], [3.933, 1.898, 9.151], [5.437, 2.473, 8.966], [9.533, 6.982, 11.708], [3.003, 5.303, 5.1], [2.064, 6.485, 7.263], [8.025, 0.077, 11.403], [1.086, 9.465, 13.054], [1.184, 4.478, 8.632], [7.464, 3.366, 10.525], [3.913, 1.186, 6.372], [8.327, 6.78, 12.887], [6.401, 3.728, 9.337], [4.145, 9.28, 11.929], [0.577, 3.55, 10.991], [9.46, 9.825, 6.154], [5.588, 4.982, 9.895], [7.665, 1.368, 7.985], [1.809, 9.397, 5.895], [8.237, 7.677, 9.524], [6.841, 5.403, 6.877], [6.835, 9.361, 7.904], [7.634, 1.252, 12.429], [10.479, 3.9, 9.538], [6.793, 7.977, 8.759], [0.389, 10.054, 5.37], [3.007, 0.001, 5.662], [6.356, 1.736, 13.299], [3.948, 2.685, 5.653], [2.783, 4.565, 8.842], [1.074, 7.456, 8.098], [0.328, 6.162, 5.333], [9.141, 1.09, 8.66], [9.542, 6.713, 6.211], [3.113, 3.188, 9.688], [3.537, 4.511, 7.426], [6.434, 1.5, 14.838], [5.049, 1.07, 12.529], [9.484, 5.206, 9.724], [3.166, 1.264, 7.818], [1.465, 8.93, 7.458], [0.349, 1.492, 12.676], [5.51, 7.646, 9.78], [2.218, 7.992, 5.133], [9.782, 0.179, 14.647], [7.636, 3.906, 12.077], [8.254, 5.712, 6.097], [9.142, 9.767, 12.23], [6.946, 0.243, 7.034], [10.323, 10.459, 13.13], [10.351, 8.891, 23.346], [3.347, 2.393, 21.778], [8.596, 4.797, 23.773], [8.6, 0.983, 22.258], [10.345, 2.396, 21.775], [5.098, 0.983, 22.261], [2.64, 1.224, 16.539], [8.619, 0.954, 19.969], [3.348, 7.641, 21.761], [1.599, 10.035, 23.778], [8.643, 8.648, 19.394], [8.602, 10.04, 23.779], [10.349, 5.114, 21.958], [6.85, 8.892, 23.35], [6.848, 10.368, 21.969], [1.601, 6.229, 22.241], [8.106, 4.417, 15.857], [9.95, 5.779, 17.635], [5.096, 10.039, 23.784], [1.481, 1.154, 20.053], [10.354, 7.642, 21.758], [3.35, 3.647, 23.359], [6.848, 3.65, 23.354], [8.597, 2.354, 23.73], [2.885, 2.842, 19.718], [10.347, 3.648, 23.357], [10.35, 10.368, 21.962], [1.071, 3.619, 19.352], [3.135, 8.212, 16.021], [7.041, 2.268, 19.642], [5.1, 2.352, 23.734], [1.862, 10.155, 15.532], [5.146, 5.256, 17.913], [1.599, 0.982, 22.257], [8.53, 6.278, 16.408], [3.612, 1.807, 18.218], [1.599, 7.593, 23.717], [10.282, 1.961, 18.872], [1.599, 4.791, 23.774], [10.18, 5.13, 19.482], [10.381, 10.24, 17.8], [3.832, 10.027, 17.023], [6.849, 5.115, 21.953], [8.602, 7.599, 23.712], [6.844, 2.394, 21.774], [3.351, 5.112, 21.96], [3.302, 7.088, 19.566], [8.6, 6.232, 22.239], [6.358, 3.793, 18.595], [5.1, 4.796, 23.775], [8.574, 6.122, 20.183], [3.349, 8.89, 23.349], [8.724, 8.423, 16.406], [4.628, 10.39, 18.789], [1.595, 2.348, 23.731], [5.196, 6.502, 20.034], [6.098, 9.065, 18.818], [9.164, 6.524, 14.262], [6.851, 7.645, 21.76], [3.14, 9.013, 19.394], [6.928, 6.464, 17.712], [3.632, 4.6, 19.078], [9.007, 3.481, 19.469], [5.042, 4.307, 16.226], [5.103, 7.598, 23.712], [4.19, 9.204, 14.602], [7.122, 7.472, 19.585], [3.349, 10.366, 21.965], [1.444, 6.424, 20.038], [6.344, 1.094, 18.069], [5.1, 6.231, 22.24], [10.467, 9.357, 16.054], [6.74, 2.819, 16.547], [6.344, 3.348, 12.943], [5.034, 7.746, 13.267], [2.968, 0.081, 13.585], [0.992, 2.146, 17.12], [5.14, 1.324, 20.235], [1.16, 7.741, 15.886], [4.394, 6.242, 11.867], [3.446, 6.73, 14.594], [7.534, 5.488, 12.24], [3.777, 4.266, 14.182], [0.48, 9.089, 19.851], [9.911, 2.781, 15.454], [8.718, 1.87, 17.391], [8.031, 10.112, 17.958], [7.18, 7.86, 13.089], [1.045, 6.785, 13.53], [3.811, 6.97, 17.559]]}, "notes_on_the_results": {"known_limit": "Where our DFT code holds a lanthanide's 4f shell in the core, it uses pslibrary's PAW files with an added f projector. That projector was set by agreement with VASP, so a repeat in VASP isn't wholly independent. "}, "run_times": ["melt and quench of 2 cells with the learned potential PET-MAD, 64 runs (162 atoms): 2,756 to 5,917 s each on 4 vCPUs (AMD EPYC, Intel Xeon).", "r²SCAN relaxation in our DFT code, 128 runs (162 atoms): 117 to 657 s each on 16 vCPUs (AMD EPYC, Intel Xeon).", "HSE06 single point in our DFT code, 3 runs (162 atoms): 577 to 1,061 s each on 16 vCPUs (AMD EPYC, Intel Xeon)."]}